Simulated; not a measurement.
{"formula": "Li5AlO4", "space_group": "Pmmn", "property": "lattice thermal conductivity", "of": {"temperature_K": 600}, "method": {"name": "the phonons' Boltzmann equation with three-phonon, four-phonon and isotope scattering, and wave-like tunnelling between branches, on forces from r²SCAN", "program": "The DFT code, phono3py 4.13 and FourPhonon 1.3, with our own scripts for the force constants", "known_error": "In our test of r²SCAN near 300 K on 7 crystals with such strongly damped phonons, it was typically a factor of 1.4 from the measured value, and mostly too low."}, "notes": ["The conductivity is a mean over directions, for the perfect lattice as it is at 0 K, whether or not that survives to this temperature.", "The force constants were fitted to the forces in 70 randomly displaced supercells, with Born charges found by perturbation theory with r²SCAN.", "The strongest bonds set the cubic forces' share, which says little of a loosely held atom.", "The carriers' medians are weighted by the heat that each mode carries, and that of the free path needn't be the product of the other two. These medians follow whichever modes still carry the heat, so more scattering can raise them.", "Branches are counted from the lowest at each wavevector.", "The phonons' mesh has 315 wavevectors, and a listed mode's share of the heat is that of all its equivalent wavevectors together. The modes nearest Γ also stand for the longer waves that the mesh misses, so their shares, and those of the lowest frequencies, depend on the mesh.", "Tunnelling between branches is in the conductivity, and is left out of the shares of the heat and of the medians.", "An element's sites are numbered in the order in which the structure lists them.", "Wavevectors q are in the reciprocal axes of the conventional cell.", "The remaining notes are on the crystal's structure and ground state.", "A real form can lie above another if it is made at high pressure or temperature. DFT can also misrank two forms, as r²SCAN puts rutile above anatase, and hcp Co above bcc.", "The gap in r²SCAN is typically 20 to 30% too narrow, by our tests."], "caution": "Some of these results are doubtful; see the notes after them.", "structure": {"origin_choice": 2, "cell": {"a": 6.272, "b": 6.386, "c": 4.594}, "sites": [["Li", "2a", 0.25, 0.25, 0.2062], ["Li", "8g", 0.011, 0.5524, 0.2544], ["Al", "2b", 0.25, 0.75, 0.7752], ["O", "4e", 0.25, 0.5173, 0.9847], ["O", "4f", 0.5133, 0.25, 0.4308]], "relaxed_in": "r²SCAN", "starting_structure": "a calculated one from the Materials Project"}, "values": {"conductivity_W_per_m_K": 4.5, "conductivity_by_axis_W_per_m_K": {"a": 5.0, "b": 4.1, "c": 4.5}, "isotopically_pure_conductivity_W_per_m_K": 4.5, "conductivity_in_100_nm_grains_W_per_m_K": 3.9, "conductivity_by_axis_within_one_100_nm_grain_W_per_m_K": {"a": 4.3, "b": 3.8, "c": 3.7}, "frequency_below_which_heat_is_carried_in_100_nm_grains_cm-1": {"50%": 125, "90%": 339}, "percent_of_heat_by_the_lowest_three_branches_in_100_nm_grains": 71, "lattice_thermal_diffusivity_mm2_per_s": 1.1, "isochoric_heat_capacity_MJ_per_m3_K": 4.05, "heat_carriers": {"median_free_path_nm": 9.2, "median_speed_km_per_s": 4.6, "median_lifetime_ps": 1.8, "percent_of_heat_capacity_that_carries_half_the_heat": 0.82}, "frequency_below_which_heat_is_carried_cm-1": {"50%": 111, "90%": 297}, "percent_of_heat_by_frequency_cm-1": {"0 to 50": 12, "50 to 100": 33, "100 to 150": 24, "150 to 200": 15, "200 to 250": 5, "250 to 300": 2, "300 to 350": 2, "350 to 400": 2, "400 to 450": 2, "over 450": 5}, "percent_of_heat_by_branch": {"1": 29, "2": 25, "3": 21, "4": 5, "5": 4, "6": 2, "7 to 60": 14}, "modes_that_carry_the_most_heat": [{"branch": 1, "at": "q = (1/7, 0, 1/9)", "equivalent_wavevectors": 4, "frequency_cm-1": 55, "speed_km_per_s": 4.9, "lifetime_ps": 16, "percent_of_heat": 4.4}, {"branch": 2, "at": "q = (1/7, 0, 0)", "equivalent_wavevectors": 2, "frequency_cm-1": 36, "speed_km_per_s": 4.9, "lifetime_ps": 26, "percent_of_heat": 3.8}, {"branch": 1, "at": "q = (0, 0, 1/9)", "equivalent_wavevectors": 2, "frequency_cm-1": 37, "speed_km_per_s": 4.6, "lifetime_ps": 27, "percent_of_heat": 3.8}, {"branch": 3, "at": "q = (0, 0, 1/9)", "equivalent_wavevectors": 2, "frequency_cm-1": 67, "speed_km_per_s": 8.2, "lifetime_ps": 7.5, "percent_of_heat": 3.4}, {"branch": 3, "at": "q = (1/7, 0, 0)", "equivalent_wavevectors": 2, "frequency_cm-1": 65, "speed_km_per_s": 8.4, "lifetime_ps": 5.3, "percent_of_heat": 2.3}, {"branch": 3, "at": "q = (1/7, 0, 1/9)", "equivalent_wavevectors": 4, "frequency_cm-1": 91, "speed_km_per_s": 8.0, "lifetime_ps": 2.8, "percent_of_heat": 2.1}, {"branch": 1, "at": "q = (1/7, 1/5, 1/9)", "equivalent_wavevectors": 8, "frequency_cm-1": 75, "speed_km_per_s": 4.8, "lifetime_ps": 3.3, "percent_of_heat": 1.8}, {"branch": 1, "at": "q = (1/7, 0, 0)", "equivalent_wavevectors": 2, "frequency_cm-1": 34, "speed_km_per_s": 4.5, "lifetime_ps": 14, "percent_of_heat": 1.8}], "heat_capacity_weighted_anharmonic_linewidth_percent_of_frequency": 5.7, "cubic_forces_at_classical_thermal_displacements_percent_of_harmonic": 27, "four_phonon_percent_of_heat_carrying_phonons_scattering": 11, "tunnelling_percent_of_conductivity": 23}, "ground_state": {"method": "r²SCAN", "program": "dft", "energy_above_hull_meV_per_atom": 6, "magnetic_order": "none"}, "notes_on_the_results": {"notes": ["The conductivity would be 10% higher without four-phonon scattering, and unchanged in the relaxation-time approximation.", "Our own correction for the longest sound waves, which phono3py's mesh samples poorly, gives 11% of the conductivity.", "The grains' walls are taken to scatter every phonon. The conductivity in grains includes 1.1 W/(m K) of tunnelling, which was calculated again with the walls' scattering added to the modes' widths. The values by axis within one grain include tunnelling.", "Tunnelling isn't calculated again for the mean values without four-phonon scattering and with one isotope of each element, but is held at 1.1 W/(m K).", "By the fitted force constants, the lowest optical mode at Γ is 186 cm⁻¹, with 61% of its kinetic energy on O (60% on O1), 21% on Li (16% on Li2) and 18% on Al; and the lowest mode of the waves that double the cell, at q = (1/2, 0, 0), is 118 cm⁻¹, moving the atoms mostly along b, with 54% of its kinetic energy on O (33% on O1 and 21% on O2), 26% on Li (21% on Li2) and 20% on Al. A mode can be low because its atoms are heavy, so these shares needn't show which atom is held most loosely.", "At 600 K its phonons are strongly damped. Heat then also shifts their frequencies, which is left out, and can change the value by a third or more.", "A separate calculation of its harmonic spectrum, by frozen waves, found no imaginary mode at its own wavevectors.", "The remaining notes are on the crystal's structure and ground state.", "The crystal lies 6 meV per atom above another structure of this formula, one from the Materials Project in space group Pbca."]}, "run_times": {"this_property": ["Drawing of randomly displaced supercells: 2 s on 4 vCPUs (AMD EPYC).", "r²SCAN single point, 20 runs: from 10 s (60 atoms, 6 k-points) to 16 s (80 atoms, 4 k-points) on 4 vCPUs (AMD EPYC), summing to 4.4 min.", "r²SCAN single point, 54 runs: from 5 s (80 atoms, 2×2×2 k-mesh) to 13 s (100 atoms, 2×2×2 k-mesh) on 16 vCPUs (AMD EPYC), summing to 8.1 min.", "r²SCAN DFPT permittivity and Born charges with their ground state (20 atoms, 48 k-points, further k-points of its own for the field's response): 10 s on 16 vCPUs (AMD EPYC).", "phono3py and FourPhonon, phonon Boltzmann transport with three-phonon scattering and randomly sampled four-phonon processes, after a fit of force constants to given forces (20 atoms, 315 three-phonon q-points): 4.9 min on 16 vCPUs (AMD EPYC).", "Together these used 3.8 vCPU-hours."]}}